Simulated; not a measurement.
{"formula": "Li4WO5", "space_group": "P-1", "property": "electric field gradients and quadrupole couplings", "method": {"name": "r²SCAN", "program": "dft", "known_error": "In our tests on 74 crystals, 83 quadrupole couplings of various elements lay typically 10% from the measured ones, and within 25% four times in five, though small ones can be far off."}, "notes": ["The gradients are for atoms at rest. Vzz is the tensor's principal value of largest size. A coupling is the size of eQVzz/h, for the isotope's tabulated quadrupole moment Q (Stone, IAEA, INDC(NDS)-0833, 2021). A site's number counts its element's sites in the structure's order.", "Spin–orbit coupling is left out, which can move the gradients at and beside W. In our tests it moved some heavy elements' by next to nothing, and Bi's in Bi₂Se₃ by over half.", "We haven't compared a gradient at W with measurement, so the known error doesn't cover it.", "The remaining notes are on the crystal's structure and ground state.", "In a wide-gap oxide of Ti, V, Nb, Ta, Mo or W, the gap in r²SCAN is typically 0 to 15% below the measured edge of absorption, by our tests."], "caution": "Some of these results are doubtful; see the notes after them.", "structure": {"cell": {"a": 5.059, "b": 5.094, "c": 7.703, "alpha": 108.5, "beta": 101.8, "gamma": 101.29}, "sites": [["Li", "1a", 0, 0, 0], ["Li", "1f", 0.5, 0, 0.5], ["Li", "2i", 0.0703, 0.1929, 0.6977], ["Li", "2i", 0.1945, 0.3846, 0.3893], ["Li", "2i", 0.2788, 0.5965, 0.0982], ["W", "2i", 0.3917, 0.7795, 0.7821], ["O", "2i", 0.0737, 0.6094, 0.8451], ["O", "2i", 0.1663, 0.8118, 0.5722], ["O", "2i", 0.2779, 0.0107, 0.249], ["O", "2i", 0.3684, 0.1752, 0.9583], ["O", "2i", 0.4494, 0.4313, 0.664]], "relaxed_in": "r²SCAN", "starting_structure": "a calculated one from the Open Quantum Materials Database"}, "values": {"sites": {"Li1": {"Vzz_1e21_V_per_m2": 0.032, "asymmetry": 0.9, "Vzz_axis": "at 88° to its shortest bond (to O)", "isotope": "7Li", "quadrupole_coupling_size_MHz": 0.031, "highest_NQR_line_MHz": 0.018}, "Li2": {"Vzz_1e21_V_per_m2": 0.122, "asymmetry": 0.68, "Vzz_axis": "at 80° to its shortest bond (to O)", "isotope": "7Li", "quadrupole_coupling_size_MHz": 0.118, "highest_NQR_line_MHz": 0.064}, "Li3": {"Vzz_1e21_V_per_m2": 0.089, "asymmetry": 0.49, "Vzz_axis": "towards a neighbouring O", "isotope": "7Li", "quadrupole_coupling_size_MHz": 0.086, "highest_NQR_line_MHz": 0.045}, "Li4": {"Vzz_1e21_V_per_m2": -0.06, "asymmetry": 0.75, "Vzz_axis": "at 48° to its shortest bond (to O)", "isotope": "7Li", "quadrupole_coupling_size_MHz": 0.058, "highest_NQR_line_MHz": 0.032}, "Li5": {"Vzz_1e21_V_per_m2": 0.037, "asymmetry": 0.16, "Vzz_axis": "towards a neighbouring O", "isotope": "7Li", "quadrupole_coupling_size_MHz": 0.036, "highest_NQR_line_MHz": 0.018}, "W": {"Vzz_1e21_V_per_m2": -21.3, "asymmetry": 0.46}, "O1": {"Vzz_1e21_V_per_m2": 1.0, "asymmetry": 0.82, "isotope": "17O", "quadrupole_coupling_size_MHz": 0.617, "highest_NQR_line_MHz": 0.168}, "O2": {"Vzz_1e21_V_per_m2": 1.86, "asymmetry": 0.62, "isotope": "17O", "quadrupole_coupling_size_MHz": 1.15, "highest_NQR_line_MHz": 0.325}, "O3": {"Vzz_1e21_V_per_m2": 0.97, "asymmetry": 0.68, "isotope": "17O", "quadrupole_coupling_size_MHz": 0.601, "highest_NQR_line_MHz": 0.168}, "O4": {"Vzz_1e21_V_per_m2": -3.31, "asymmetry": 0.15, "isotope": "17O", "quadrupole_coupling_size_MHz": 2.05, "highest_NQR_line_MHz": 0.612}, "O5": {"Vzz_1e21_V_per_m2": 1.72, "asymmetry": 0.42, "isotope": "17O", "quadrupole_coupling_size_MHz": 1.06, "highest_NQR_line_MHz": 0.309}}}, "ground_state": {"method": "r²SCAN", "program": "dft", "energy_above_hull_meV_per_atom": 0, "magnetic_order": "none"}, "notes_on_the_results": {"notes": ["Where the asymmetry is near 1, Vzz's sign and axis say little.", "The remaining notes are on the crystal's structure and ground state.", "Learned potentials relaxed some other structures of this formula and put them higher, and DFT didn't calculate them, so one may still be lower."]}, "run_times": {"this_property": ["r²SCAN single point with electric field gradients (20 atoms, 216 k-points): 5 s on 16 vCPUs (AMD EPYC)."]}}